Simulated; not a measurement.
{"formula": "Rb2LiAmCl6", "space_group": "Fm-3m", "property": "a calculation that gave no result", "of": {"calculation": "a fit to the energies of spin orders", "settings": {"transition": "Néel"}}, "method": {"name": "a fit to the energies of spin orders, for the crystal as relaxed in r²SCAN+rVV10", "program": "The DFT code for the ground state"}, "notes": ["The remaining notes are on the crystal's structure and ground state.", "Nearly all the compounds of Am from which the hull is built are copies of like elements' compounds, so a missing competing phase is likelier than usual.", "A partly filled 5f shell has several states in r²SCAN, and a calculation can end in one that is up to 0.1 eV per atom above the lowest, with another gap and another ranking of the magnetic orders. In our tests against measurement, r²SCAN bound trivalent americium too weakly, by about 0.8 eV for each Am atom, and tetravalent by 0.4. So it can make americium divalent where it really isn't.", "The ground state's moments on americium are the spins alone, without the orbital moments that spin–orbit coupling brings. In trivalent americium, the usual kind, the orbital moment cancels the spin, so americium may really have no moment.", "r²SCAN puts the filled 5f levels of americium too high and the empty ones too low, so the real gap may be much wider than r²SCAN's, as it was by 1.5 to 2 eV in our tests of three dioxides.", "r²SCAN+rVV10 can choose the wrong magnetic order, or give one to a crystal that really has none."], "caution": "The crystal's structure or ground state is in some doubt; see the notes after the results.", "structure": {"cell": {"a": 10.375}, "sites": [["Rb", "8c", 0.25, 0.25, 0.25], ["Li", "4a", 0, 0, 0], ["Am", "4b", 0.5, 0.5, 0.5], ["Cl", "24e", 0.242, 0, 0]], "relaxed_in": "r²SCAN+rVV10", "starting_structure": "a guess, made by putting other elements into another crystal's structure, with its cell estimated from like compounds, by learned potentials and a fit to DFT's volumes"}, "ground_state": {"method": "r²SCAN+rVV10", "program": "dft", "energy_above_hull_meV_per_atom": 42, "magnetic_order": "antiferromagnetic", "kind_of_order_is_decided_in_this_method": false}, "notes_on_the_results": {"notes": ["The script that sets up and analyses its runs stopped with an error, which tells nothing about the crystal or the program.", "The remaining notes are on the crystal's structure and ground state.", "The magnetic order is undecided, since the lowest states are too close to rank with confidence.", "A distortion to a lower symmetry strains the crystal by up to 1.1% and shifts atoms by up to 0.03 Å, which is averaged out in the structure that is given."]}, "run_times": {"this_calculation": ["r²SCAN+rVV10 single point, 8 runs (spin-polarised): from 38 s (20 atoms, 32 k-points) to 3.5 min (40 atoms, 16 k-points) on 16 vCPUs (Intel Xeon), summing to 12 min.", "UppASD, classical Heisenberg Monte Carlo temperature scan with the model's ground state, unfinished (2 spins and 12 couplings per cell, supercells of some thousands of spins): 81 s on 16 vCPUs (Intel Xeon).", "Together these used 3.6 vCPU-hours."]}}